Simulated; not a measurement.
{"formula": "CaCu2Al3", "space_group": "Cmcm", "property": "electric field gradients and quadrupole couplings", "method": {"name": "r²SCAN", "program": "dft", "known_error": "In our tests on 74 crystals, 83 quadrupole couplings of various elements lay typically 10% from the measured ones, and within 25% four times in five, though small ones can be far off."}, "notes": ["The gradients are for atoms at rest. Vzz is the tensor's principal value of largest size. A coupling is the size of eQVzz/h, for the isotope's tabulated quadrupole moment Q (Stone, IAEA, INDC(NDS)-0833, 2021). A site's number counts its element's sites in the structure's order."], "caution": "Some of these results are doubtful; see the notes after them.", "values": {"sites": {"Ca": {"Vzz_1e21_V_per_m2": 1.33, "asymmetry": 0.59, "isotope": "43Ca", "quadrupole_coupling_size_MHz": 1.31, "highest_NQR_line_MHz": 0.27}, "Cu": {"Vzz_1e21_V_per_m2": -2.21, "asymmetry": 0.39, "Vzz_axis": "towards a neighbouring Cu", "isotope": "63Cu", "quadrupole_coupling_size_MHz": 11.8, "highest_NQR_line_MHz": 6.03}, "Al1": {"Vzz_1e21_V_per_m2": -1.38, "asymmetry": 0.95, "isotope": "27Al", "quadrupole_coupling_size_MHz": 4.88, "highest_NQR_line_MHz": 1.3}, "Al2": {"Vzz_1e21_V_per_m2": 2.42, "asymmetry": 0.88, "isotope": "27Al", "quadrupole_coupling_size_MHz": 8.58, "highest_NQR_line_MHz": 2.31}}}, "structure": {"cell": {"a": 10.141, "b": 8.141, "c": 5.081}, "sites": [["Ca", "4c", 0, 0.1635, 0.25], ["Cu", "8e", 0.291, 0, 0], ["Al", "4c", 0, 0.5621, 0.25], ["Al", "8g", 0.1928, 0.7733, 0.25]], "relaxed_in": "r²SCAN", "starting_structure": "a calculated one from the Alexandria database"}, "ground_state": {"method": "r²SCAN", "program": "dft", "energy_above_hull_meV_per_atom": 22, "magnetic_order": "none"}, "notes_on_the_results": {"notes": ["By Löwdin's projections, Cu's d orbitals hold 9.71 electrons, and dxy + dx²−y² − (dxz + dyz)/2 − dz² is −0.01, with z along the axis of Vzz. These counts move charge from anions to cations, so they compare only between sites with like neighbours, and to about 0.03 electron. A positive imbalance makes Vzz more positive, but uneven p orbitals, which aren't counted, often outweigh it.", "At Ca, Al1 and Al2, a coarser mesh of k-points may change the gradient by up to a quarter, or by 0.04 × 10²¹ V/m² where it is small.", "Where the asymmetry is near 1, Vzz's sign and axis say little.", "The remaining notes are on the crystal's structure and ground state.", "The crystal lies 22 meV per atom above another structure of this formula, one from Alexandria in space group P6/mmm."]}, "run_times": {"this_property": ["r²SCAN single point with electric field gradients, 2 runs (12 atoms): 7 s (448 k-points) and 14 s (896 k-points) on 16 vCPUs.", "r²SCAN single point (12 atoms, 448 k-points): 12 s on 16 vCPUs (AMD EPYC).", "Together these used 8.8 vCPU-minutes."]}}